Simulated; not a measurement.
{"formula": "SrCa2Ni", "space_group": "Cmcm", "property": "electric field gradients and quadrupole couplings", "method": {"name": "r²SCAN+rVV10", "program": "our DFT code", "known_error": "In our tests on 74 crystals, 83 quadrupole couplings of various elements lay typically 10% from the measured ones, and within 25% four times in five, though small ones can be far off."}, "notes": ["The gradients are for atoms at rest. Vzz is the tensor's principal value of largest size. A coupling is the size of eQVzz/h, for the isotope's tabulated quadrupole moment Q (Stone, IAEA, INDC(NDS)-0833, 2021).", "The gradient at Ni is less sure than the known error says. In our repeats of gradients over 0.3 × 10²¹ V/m² that passed our other checks, our DFT code's and VASP's sizes differed by over a quarter at 17 of 48 sites of Ni and 12 of 44 of Ir, against 4% of all others."], "caution": "Some of these results are doubtful; see the notes after them.", "structure": {"cell": {"a": 4.066, "b": 13.18, "c": 9.671}, "sites": [["Sr", "4c", 0, 0.0799, 0.25], ["Ca", "8f", 0, 0.3468, 0.0709], ["Ni", "4c", 0, 0.7505, 0.25]], "relaxed_in": "r²SCAN+rVV10", "starting_structure": "a calculated one from the Alexandria database"}, "values": {"sites": {"Sr": {"Vzz_1e21_V_per_m2": 3.56, "asymmetry": 0.65, "isotope": "87Sr", "quadrupole_coupling_size_MHz": 26.3, "highest_NQR_line_MHz": 4.23}, "Ca": {"Vzz_1e21_V_per_m2": 0.91, "asymmetry": 0.24, "Vzz_axis": "at 83° to its shortest bond (to Ni)", "isotope": "43Ca", "quadrupole_coupling_size_MHz": 0.902, "highest_NQR_line_MHz": 0.192}, "Ni": {"Vzz_1e21_V_per_m2": 1.75, "asymmetry": 0.7, "isotope": "61Ni", "quadrupole_coupling_size_MHz": 6.84, "highest_NQR_line_MHz": 3.68}}}, "ground_state": {"method": "r²SCAN+rVV10", "program": "our DFT code", "energy_above_hull_meV_per_atom": 88, "magnetic_order": "none"}, "notes_on_the_results": {"notes": ["At Sr and Ni, a coarser mesh of k-points may change the gradient by up to a quarter, or by 0.04 × 10²¹ V/m² where it is small.", "The remaining notes are on the crystal's structure and ground state.", "Another structure of this formula, one from Alexandria in space group C2/m, lies 34 meV per atom below the crystal."]}, "run_times": {"this_property": ["Our DFT code, r²SCAN+rVV10 single point with electric field gradients, 2 runs (8 atoms): 13 s (800 k-points) and 22 s (1,600 k-points) on 16 vCPUs (AMD EPYC)."]}}